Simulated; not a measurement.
{"property": "XPS core-level shifts at a defect", "host": "wurtzite AlN", "formula": "AlN", "space_group": "P6_3mc", "defect": "Hf on a site of Al next to Li on a site of Al", "symbol": "Hf_Al–Li_Al(-1)", "charge": -1, "series": ["Core-level shifts of Hf in wurtzite AlN", "Core-level shifts of Li in wurtzite AlN", "Core-level shifts of the host's atoms around a guest on a site of Al next to Li on a site of Al in wurtzite AlN"], "method": "Every value is calculated by DFT, and not measured, in the plane-wave PAW program VASP 6.6.1. The cell has 160 sites, on a lattice from r²SCAN in our DFT code, with one mean-value k-point, a cutoff of 410 eV and the PAW files Al_GW, Hf_sv_GW, Li_GW and N. The start is the lowest state of this charge in an earlier search of many sites, shapes and spins, in r²SCAN and HSE06. Its relaxation is in the meta-GGA r²SCAN, as a closed shell. That state's bonds, charges and core levels are used to choose at most three atoms, within 5.5 Å of the defect. On that structure, r²SCAN, the screened hybrid HSE06 and the GGA PBEsol give each one's binding energy as the difference of two total energies (ΔSCF), without and with a whole core hole. Its electron leaves the cell, the valence electrons relax, and the atoms and the other core electrons are held. The hole has no spin, and there is no spin–orbit coupling. Such an energy holds a constant of the PAW file, so only its shift is given, from a reference in the same supercell. Our own code aligns each cell with the perfect one by its far atoms' core levels, and takes out the potential of a charged defect's images, as Kumagai and Oba's point charges (Phys. Rev. B 89, 195205) in the crystal's calculated static permittivity. Bader charges are from critic2, with the smooth valence density summed in the whole density's basins, so they can differ from all-electron ones. The warm-ups start from neutral atoms' density, which in a charged cell draws a harmless warning from VASP's mixer (BRMIX).", "definitions": "A positive shift is to a higher binding energy. It's that between two peaks of one sample, with one Fermi level, in the limit of few defects. A defect that moves the Fermi level also moves all the peaks together, which isn't counted. A charged defect's own potential is counted, with no screening by free carriers or by a nearby defect of the other sign. The initial-state part is from the Kohn–Sham core level in the ground state, and the screening part is the rest, which is negative where the electrons screen the hole better than at the reference. The final state is the one that an SCF with a closed shell reached, and there are no satellites, widths or intensities. Few atoms lie beside a dilute defect, so a shift doesn't show that its peak could be seen. A small v is a vacancy.", "lab_check": "This method missed its lab check, whose mark was a mean miss of 25%. On 36 shifts of a host's atom with one or two known bonds changed, r²SCAN's mean miss was 0.63 eV, or 56% of the measured shifts' mean size (59% in HSE06 and 52% in PBEsol). Of the 34 that were measured at 0.3 eV or more, it gave 33 the right sign and 1 almost no shift, but it gave the smaller shift of Si–H in silicon the wrong sign. All are lines of O, C, Si, Ge or As, so no metal's line was checked, and none was measured at a lone defect in a bulk crystal. They are of the same bond at a surface, at an interface or in a film, where its strain, screening and charge differ. Our shift was too large in 13 of the 14 where our defect was charged (mostly O–H), and too small in 15 of the 22 where it was neutral. On 6 shifts between two forms of a guest, mostly in heavily doped or implanted samples, r²SCAN's mean miss was 2.55 eV (89%), with every sign right. Most of that miss is from two shifts in SiO₂ between forms of opposite charge, which it made about 2.5 times too large.", "known_error": "In our tests in r²SCAN, a cell about twice as large moved 35 shifts at 16 charged defects by a mean 0.02 eV (1.5% of their mean size) and at most 0.08, and 12 shifts at 6 neutral ones by a mean 0.04 eV (6%) and at most 0.15, at a deep defect in silicon. A cutoff of 600 eV with harder PAW files for the light elements moved 20 shifts by a mean 0.01 eV (0.7%). Like atoms' core levels in the perfect cells differ by up to 0.04 eV, and mostly by under 0.01, so a shift of under 0.1 eV means little. Searching 61 defects again, with three times the random moves, found a lower state at 7 of their 183 stable charges (4%).", "notes": ["In our tests on a few gas molecules, this PAW file for Hf, with its frozen core, made Hf 4f shifts from the HfO₂ molecule's line about 0.3 eV (19%) larger than all-electron ΔSCF's in PySCF."], "lines": [{"line": "Hf 4f", "atom": "Hf1", "which": "the defect's own Hf", "neighbours_in_r²SCAN": "5 N at 1.96 to 2.76 Å", "Bader_charge_in_r²SCAN_e": 2.23, "against": "the line of Hf_Al(+1) in the same crystal", "shift_eV": {"r²SCAN": -1.25, "HSE06": -1.26, "PBEsol": -1.21}, "agreement_between_methods": "The three methods agree on the sign. They span 0.05 eV, or 4% of their mean size.", "parts_in_r²SCAN_eV": {"initial_state": -1.23, "screening": -0.02}, "alignment_and_images_included_in_r²SCAN_eV": -0.91, "reference_sites_in_r²SCAN": [{"neighbours": "5 N at 2.02 to 2.92 Å", "Bader_charge_e": 2.23}]}, {"line": "Li 1s", "atom": "Li2", "which": "the defect's own Li", "neighbours_in_r²SCAN": "4 N at 1.98 to 2.08 Å", "Bader_charge_in_r²SCAN_e": 0.83, "against": "the line of Li_Al(-2) in the same crystal", "shift_eV": {"r²SCAN": 0.62, "HSE06": 0.62, "PBEsol": 0.6}, "agreement_between_methods": "The three methods agree on the sign. They span 0.02 eV, or 3% of their mean size.", "parts_in_r²SCAN_eV": {"initial_state": 0.66, "screening": -0.04}, "alignment_and_images_included_in_r²SCAN_eV": 0.49, "reference_sites_in_r²SCAN": [{"neighbours": "4 N at 2.02 to 2.06 Å", "Bader_charge_e": 0.83}]}, {"line": "N 1s", "atom": "N3", "which": "the N whose bonds the defect changes most, or one of several such, which is on or near a site of its own, 2.0 Å from the nearest part of the defect", "neighbours_in_r²SCAN": "2 Al at 1.83 Å, 1 Hf at 1.96 Å and 1 Li at 2.08 Å", "Bader_charge_in_r²SCAN_e": -2.06, "against": "the line of N in the perfect crystal", "shift_eV": {"r²SCAN": -1.24, "HSE06": -1.25, "PBEsol": -1.17}, "agreement_between_methods": "The three methods agree on the sign. They span 0.08 eV, or 7% of their mean size.", "parts_in_r²SCAN_eV": {"initial_state": -0.98, "screening": -0.26}, "alignment_and_images_included_in_r²SCAN_eV": -0.41, "reference_sites_in_r²SCAN": [{"neighbours": "4 Al at 1.89 to 1.90 Å", "Bader_charge_e": -2.4}]}], "structure_in_r²SCAN": {"shape": "One Hf lies on a 4-fold site of Al, with 5 N at 1.96 to 2.76 Å. One Li lies on a 4-fold site of Al, with 4 N at 1.98 to 2.08 Å. Those two atoms are 2.98 Å apart.", "largest_force_eV_per_Å": 0.01, "triplet_above_the_closed_shell_at_this_structure_and_k_point_eV": 4.74, "nearest_and_most_shifted_atoms": {"columns": "atom, x, y and z (Å from the defect's middle), Bader charge (e), and initial-state shift (eV; Al 2p, Hf 4f, Li 1s and N 1s) from its own site in the perfect crystal, or for one of the defect's own atoms from its reference", "rows": ["Hf1 -0.802 -0.465 1.166 +2.23 -1.23", "Li2 0.802 0.465 -1.166 +0.83 +0.66", "N3 0.874 0.508 0.908 -2.06 -0.98", "N4 2.406 -0.546 -1.731 -2.35 -1.69", "N5 0.737 2.366 -1.731 -2.35 -1.67", "N6 -2.529 0.536 0.735 -2.21 -0.26", "N7 -0.804 -2.465 0.733 -2.21 -0.26", "N8 -0.939 -0.544 -1.588 -2.34 -0.88", "N9 -0.832 -0.480 3.281 -2.23 -0.02", "Al10 2.292 -0.474 -3.552 +2.40 -0.80", "Al11 0.739 2.227 -3.553 +2.40 -0.78", "Al12 -0.807 -0.465 -3.482 +2.39 -0.34", "N13 0.728 0.423 -4.159 -2.40 -0.50", "Al14 -2.430 0.453 -1.176 +2.40 -0.60", "Al15 -0.827 -2.334 -1.177 +2.40 -0.59", "Al16 3.823 0.412 -1.123 +2.40 -0.85", "Al17 2.275 3.117 -1.120 +2.40 -0.83", "Al18 2.298 -2.251 -1.123 +2.40 -0.79"]}, "references": {"Hf_Al(+1)": "One Hf lies on a 4-fold site of Al, with 5 N at 2.02 to 2.92 Å.", "Li_Al(-2)": "One Li lies on a 4-fold site of Al, with 4 N at 2.02 to 2.06 Å."}, "primitive_cell_Å": ["3.1071 0.0000 0.0000", "-1.5536 2.6908 0.0000", "0.0000 0.0000 4.9789"], "supercell_matrix": [[-4, 0, 0], [1, -2, 2], [2, 5, 0]], "nearest_image_Å": 12.4}, "run_times": ["r²SCAN relaxation in VASP, with core levels and a triplet's single point, 3 runs (160 atoms): 529 to 933 s each on 16 vCPUs (AMD EPYC, Intel Xeon).", "r²SCAN relaxation of the perfect cell in VASP, with core levels (160 atoms): 205 s on 16 vCPUs (AMD EPYC).", "r²SCAN single point in VASP, and its Bader charges in critic2, 4 runs (160 atoms): 171 to 417 s each on 16 vCPUs (AMD EPYC, Intel Xeon).", "r²SCAN single points without a core hole and with each, in VASP, from a semilocal warm-up, 4 runs (160 atoms): 305 to 602 s each on 16 vCPUs (AMD EPYC).", "HSE06 single point without a core hole, in VASP, from a semilocal warm-up, 4 runs (160 atoms): 433 to 733 s each on 16 vCPUs (AMD EPYC, Intel Xeon).", "HSE06 single point with a core hole, in VASP, from a semilocal warm-up, 6 runs (160 atoms): 400 to 923 s each on 16 vCPUs (AMD EPYC, Intel Xeon).", "PBEsol single points without a core hole and with each, in VASP, from a semilocal warm-up, 4 runs (160 atoms): 100 to 1,079 s each on 16 vCPUs (AMD EPYC, Intel Xeon).", "PBEsol single point without a core hole, in VASP, from a semilocal warm-up (160 atoms): 59 s on 16 vCPUs (Intel Xeon)."]}